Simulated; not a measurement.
{"formula": "CaAg2PuCl8", "space_group": "P2/m", "property": "Bader charges", "method": {"name": "r²SCAN+U (U = 1 eV on Pu), with Bader's analysis of the density", "program": "our DFT code", "known_error": "In our tests on over 100 crystals, our DFT code's and VASP's mean charges of an element differed by 0.01 e in the median, and by about 0.3 e at most, in perchlorates, where our DFT code's match a calculation with all the electrons."}, "notes": ["Sites are numbered by element in the order of the structure's list, and are given only where an element's atoms differ by 0.05 e or more.", "A Bader charge is not an oxidation state: in a salt it's usually smaller, and in an alloy it also counts how the atoms share the space.", "Our own script averages the atoms' charges, and gives any maximum of the density on a bond between two like atoms of a non-metal or metalloid to those atoms.", "The values leave out spin–orbit coupling.", "The remaining notes are on the crystal's structure and ground state.", "r²SCAN+U can choose the wrong magnetic order, or give one to a crystal that really has none."], "caution": "The crystal's structure or ground state is in some doubt; see the notes after the results.", "structure": {"cell": {"a": 6.204, "b": 8.189, "c": 6.452, "beta": 93.22}, "sites": [["Ag", "2i", 0, 0.2417, 0], ["Ca", "1g", 0.5, 0, 0.5], ["Pu", "1h", 0.5, 0.5, 0.5], ["Cl", "2m", 0.2282, 0, 0.1667], ["Cl", "2n", 0.2266, 0.5, 0.1733], ["Cl", "4o", 0.2783, 0.2616, 0.6616]], "relaxed_in": "r²SCAN+U (U = 1 eV on Pu)", "starting_structure": "a calculated one from the Alexandria database"}, "values": {"mean_charges_e": {"Ag": 0.69, "Ca": 1.6, "Pu": 2.26, "Cl": -0.66}, "charges_of_unlike_sites_e": {"Cl1": -0.68, "Cl2": -0.61, "Cl3": -0.67}, "mean_basin_volumes_Å3": {"Ag": 19.7, "Ca": 13.4, "Pu": 18.5, "Cl": 31.6}}, "ground_state": {"method": "r²SCAN+U", "program": "our DFT code", "energy_above_hull_meV_per_atom": 25, "magnetic_order": "antiferromagnetic"}, "notes_on_the_results": {"notes": ["The remaining notes are on the crystal's structure and ground state.", "The ground state's moments on plutonium are the spins alone, without the orbital moments that spin–orbit coupling brings. The real moments on plutonium, and their order, may be quite different, or they may vanish."]}, "run_times": {"this_property": ["Our DFT code, r²SCAN+U single point with Bader charges (24 atoms, 63 k-points, spin-polarised): 52 s on 16 vCPUs (Intel Xeon)."]}}